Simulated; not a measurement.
{"material": "amorphous SiO₂/largely crystalline HfO₂ with an oxide layer of 75% Ta and 25% Ca", "family": "dipole layers between amorphous silica and largely crystalline hafnia", "design": {"dopant": "Ca", "codopant": "Ta", "share": 75}, "added_cations_1e14_per_cm2": {"Ca": 1.81, "Ta": 5.44}, "method": "Learned potentials made this structure. NEP89 quenched the two films, and PET-MAD relaxed them, and then, with every mass set to 25 u, melted the middle of the stack at 5000 K, held it at 3200 K for 4.5 ps, cooled it to 1400 K in 9 ps and then to 100 K, and relaxed it. r²SCAN at 500 eV (PAW, Γ point, dipole correction) then relaxed it for up to 12 steps, towards 0.12 eV/Å. Atoms tagged 0 stayed where the potentials put them, and those tagged 2 moved as one body. The undoped stacks' and crystalline oxides' values were calculated beforehand in the DFT code, with the same PAW files. A threshold shift is the vacuum step of a blank, which is the same stack with a layer of HfO₂, less this stack's.", "check_against_measurements": "This method missed its check: for six elements, differences between mean shifts were 0.32 V off, where 0.25 was allowed and predicting no change gives 0.44. That supports a large change's direction, and not its size. The other quantities are unchecked. No measured shift was compared for Ca.", "limits": "There is no silicon channel, gate metal or fixed charge, and the layer was put at the interface by hand. The potentials have no explicit long-range electrostatics. PET-MAD's energies favour large dipoles more than r²SCAN's do, so it probably exaggerates differences between layers. The slab's free faces can set its gap. The melt's height is fixed by an assumed volume for each oxide, which the added thickness mostly repeats.", "note": "This is one small glass. Its step scatters from glass to glass by 0.6 to 1.2 V, depending on the layer, so only the mean of many is a prediction. A state's shares are as the DFT code divides it among the atoms, and another division would give other shares.", "zero_of_the_shifts": "The blank only adds HfO₂ to HfO₂, which should shift nothing, yet its vacuum step lies 0.26 ± 0.05 V from that of the stack with no layer, for an unknown cause. So the zero of these shifts is unsure by about that much, and those from the blank were mostly more negative than the measured ones.", "threshold_shift_of_all_cells_V": {"mean": -0.268, "standard_error": 0.07, "cells": 128, "mean_from_the_stack_with_no_layer": -0.003}, "r2SCAN": {"vacuum_step_hafnia_less_silica_eV": -1.362, "slab_gap_eV": 3.844, "highest_filled_state_shares": {"O": 0.94, "Si": 0.0, "Hf": 0.05, "Ta": 0.01, "Ca": 0.0}, "lowest_empty_state_shares": {"O": 0.37, "Si": 0.01, "Hf": 0.12, "Ta": 0.5, "Ca": 0.01}, "threshold_shift_V": 0.191, "largest_force_left_eV_per_angstrom": 0.094, "dopants": {"Ca": {"effective_coordination_number": 5.23, "oxygen_bond_angstrom": 2.373, "share_of_its_oxygens_on_Si": 0.31, "share_of_its_oxygens_on_Hf": 0.46}, "Ta": {"effective_coordination_number": 4.76, "oxygen_bond_angstrom": 1.93, "share_of_its_oxygens_on_Si": 0.26, "share_of_its_oxygens_on_Hf": 0.56}}, "Si_O_Si_bridges": 43, "oxygens_on_one_Si": 10, "O_O_bonds": 0}, "structure_from_the_learned_potentials": {"cell_angstrom": [10.5, 10.5, 29.0], "elements": "O O O O O Si Si O O O O O O O Si O O Si O O O Si Si Si Si O O Si O O O Si O Si O O O O O O O Si O O O Si O Si O O Si Si O O Si O Si O O Si Si O O O Si O Si O O Si O Si Hf Hf Hf Hf Hf O O O O Hf O O Hf O Hf Hf Hf O O O O Hf O Hf O O O O O O O O O O O O O O O Hf Hf O Hf O Hf O O O Hf O Hf O O O O Hf O Hf O Hf Hf Hf O O O O O O O O O Hf O O O Ta Ta Ta Ca O O O O O O O Ca O O O Ta Ta O Ta O O O", "tags": "1110111100111110000111101000101100000110110110000100000100101100011000012121212121222121221112221112222122112112122122121111221111112122122122111111111111111111111111111", "positions_angstrom": [[1.424, 6.799, 12.526], [2.345, 8.404, 10.749], [1.546, 2.615, 10.218], [6.349, 4.383, 5.655], [6.93, 8.85, 9.324], [1.587, 8.374, 12.21], [1.85, 3.921, 11.121], [5.273, 5.228, 11.101], [3.03, 7.819, 6.008], [0.044, 4.913, 8.386], [10.413, 0.349, 9.825], [6.87, 3.395, 15.352], [0.154, 9.112, 12.197], [7.731, 4.538, 11.014], [0.471, 5.657, 13.139], [4.617, 9.996, 6.176], [5.6, 1.878, 5.662], [1.66, 4.864, 8.442], [2.139, 3.711, 7.41], [2.192, 4.971, 9.96], [7.451, 7.147, 11.277], [8.136, 2.976, 10.703], [2.492, 9.187, 9.321], [7.954, 4.515, 5.92], [6.747, 5.795, 10.628], [3.749, 8.804, 8.357], [10.024, 2.492, 7.341], [2.183, 3.877, 5.789], [7.025, 2.483, 9.621], [4.959, 3.397, 7.735], [0.668, 4.336, 12.16], [5.955, 4.105, 14.202], [3.728, 3.622, 5.359], [8.817, 10.15, 6.056], [9.662, 0.844, 5.324], [1.021, 2.878, 5.194], [1.15, 9.013, 8.354], [8.577, 1.92, 11.866], [6.526, 6.286, 9.079], [2.187, 6.271, 7.847], [3.203, 8.494, 18.204], [4.734, 3.748, 11.547], [5.723, 0.973, 8.134], [9.418, 8.441, 9.763], [2.506, 0.251, 9.846], [6.803, 7.678, 8.207], [1.872, 5.429, 5.38], [10.202, 9.527, 8.838], [5.679, 7.827, 7.038], [5.611, 3.258, 12.827], [5.149, 3.364, 6.107], [10.038, 2.383, 5.713], [9.385, 9.998, 7.557], [8.171, 4.303, 7.535], [5.798, 0.552, 6.552], [4.648, 2.732, 10.255], [9.48, 3.697, 8.283], [8.848, 3.365, 5.173], [6.738, 5.438, 13.679], [4.233, 8.568, 6.842], [7.979, 8.534, 10.565], [9.435, 3.116, 9.762], [7.244, 10.468, 6.172], [8.555, 5.945, 5.403], [9.135, 7.288, 6.122], [0.832, 1.077, 12.07], [5.566, 2.405, 8.927], [8.223, 7.359, 7.481], [0.26, 7.228, 6.3], [1.817, 6.752, 6.336], [8.934, 8.699, 5.321], [1.243, 1.063, 10.485], [0.878, 1.298, 23.39], [2.09, 6.878, 18.96], [3.472, 3.049, 22.305], [1.985, 10.191, 18.475], [8.721, 6.548, 22.282], [6.697, 6.145, 16.169], [2.356, 4.797, 22.01], [5.982, 9.954, 19.104], [7.601, 4.799, 21.998], [0.609, 5.824, 16.435], [4.843, 3.053, 23.779], [7.285, 10.043, 23.816], [6.137, 1.297, 23.402], [10.373, 10.358, 17.811], [3.473, 6.55, 22.303], [5.517, 4.407, 19.845], [8.719, 10.048, 22.281], [2.03, 3.046, 23.827], [8.894, 10.079, 20.139], [5.419, 4.641, 17.877], [3.77, 1.695, 14.55], [6.138, 4.798, 23.399], [10.088, 3.048, 23.757], [0.882, 4.796, 23.392], [9.235, 6.144, 16.011], [2.776, 2.904, 16.659], [2.168, 10.458, 16.408], [4.883, 1.305, 21.82], [4.883, 8.299, 21.819], [7.286, 6.549, 23.813], [2.028, 6.549, 23.819], [6.282, 6.381, 19.779], [7.602, 8.298, 21.995], [10.13, 1.302, 21.801], [8.084, 4.717, 18.229], [9.158, 3.118, 20.196], [10.13, 8.302, 21.802], [5.515, 1.624, 17.272], [1.075, 5.154, 14.576], [6.139, 8.296, 23.397], [9.626, 8.302, 19.481], [7.286, 3.05, 23.815], [0.882, 8.3, 23.39], [3.639, 6.653, 20.182], [3.471, 10.052, 22.302], [4.842, 10.052, 23.774], [3.618, 10.022, 20.206], [2.027, 10.049, 23.823], [9.733, 1.323, 19.534], [8.95, 6.526, 20.177], [5.02, 1.113, 19.546], [3.788, 3.252, 19.972], [10.089, 6.55, 23.757], [4.842, 6.55, 23.779], [2.698, 5.733, 17.365], [4.854, 8.315, 19.556], [8.984, 2.057, 17.823], [4.563, 5.877, 16.407], [8.152, 8.042, 18.034], [9.951, 4.855, 19.463], [8.719, 3.049, 22.282], [2.174, 3.304, 18.501], [2.354, 1.301, 22.007], [10.13, 4.797, 21.804], [6.431, 2.672, 19.491], [2.357, 8.302, 22.009], [4.88, 4.803, 21.819], [0.125, 2.208, 15.583], [10.086, 10.054, 23.756], [7.601, 1.298, 22.004], [4.478, 9.871, 15.854], [7.156, 2.789, 17.215], [9.468, 6.18, 13.323], [8.124, 9.711, 11.657], [4.558, 4.557, 14.927], [8.02, 6.539, 14.598], [2.829, 8.786, 15.322], [3.87, 1.208, 16.266], [2.053, 3.071, 14.414], [4.004, 7.371, 15.226], [2.445, 9.015, 13.478], [5.458, 7.476, 17.737], [0.107, 6.702, 18.316], [0.401, 4.152, 17.656], [1.487, 4.96, 19.679], [1.406, 7.758, 15.992], [6.598, 9.393, 16.511], [7.774, 0.909, 16.144], [3.166, 3.777, 12.083], [9.561, 0.162, 14.263], [9.576, 0.241, 12.43], [7.184, 6.426, 18.044], [1.161, 1.674, 19.238], [9.658, 0.846, 16.193], [3.396, 1.163, 18.361], [1.085, 8.686, 19.556], [7.642, 8.281, 14.725]]}, "structure_after_r2SCAN": {"cell_angstrom": [10.5, 10.5, 29.0], "elements": "O O O O O Si Si O O O O O O O Si O O Si O O O Si Si Si Si O O Si O O O Si O Si O O O O O O O Si O O O Si O Si O O Si Si O O Si O Si O O Si Si O O O Si O Si O O Si O Si Hf Hf Hf Hf Hf O O O O Hf O O Hf O Hf Hf Hf O O O O Hf O Hf O O O O O O O O O O O O O O O Hf Hf O Hf O Hf O O O Hf O Hf O O O O Hf O Hf O Hf Hf Hf O O O O O O O O O Hf O O O Ta Ta Ta Ca O O O O O O O Ca O O O Ta Ta O Ta O O O", "tags": "1110111100111110000111101000101100000110110110000100000100101100011000012121212121222121221112221112222122112112122122121111221111112122122122111111111111111111111111111", "positions_angstrom": [[1.371, 6.753, 12.395], [2.382, 8.319, 10.676], [1.542, 2.589, 10.1], [6.349, 4.383, 5.655], [6.909, 8.86, 9.302], [1.56, 8.323, 12.087], [1.85, 3.876, 11.019], [5.243, 5.139, 10.982], [3.03, 7.819, 6.008], [0.044, 4.913, 8.386], [10.396, 0.342, 9.841], [6.918, 3.361, 15.088], [0.164, 9.121, 12.022], [7.761, 4.562, 10.957], [0.407, 5.593, 12.934], [4.617, 9.996, 6.176], [5.6, 1.878, 5.662], [1.66, 4.864, 8.442], [2.139, 3.711, 7.41], [2.248, 4.965, 9.927], [7.399, 7.145, 11.251], [8.113, 2.984, 10.692], [2.494, 9.168, 9.304], [7.954, 4.515, 5.92], [6.72, 5.771, 10.595], [3.749, 8.804, 8.357], [10.024, 2.492, 7.341], [2.183, 3.877, 5.789], [6.953, 2.507, 9.666], [4.959, 3.397, 7.735], [0.595, 4.277, 11.958], [5.966, 4.037, 13.967], [3.728, 3.622, 5.359], [8.817, 10.15, 6.056], [9.662, 0.844, 5.324], [1.021, 2.878, 5.194], [1.15, 9.013, 8.354], [8.57, 1.92, 11.848], [6.515, 6.285, 9.055], [2.187, 6.271, 7.847], [3.119, 8.442, 17.8], [4.686, 3.668, 11.438], [5.723, 0.973, 8.134], [9.399, 8.423, 9.728], [2.494, 0.213, 9.867], [6.803, 7.678, 8.207], [1.872, 5.429, 5.38], [10.202, 9.527, 8.838], [5.679, 7.827, 7.038], [5.639, 3.132, 12.635], [5.149, 3.364, 6.107], [10.038, 2.383, 5.713], [9.385, 9.998, 7.557], [8.171, 4.303, 7.535], [5.798, 0.552, 6.552], [4.531, 2.644, 10.176], [9.48, 3.697, 8.283], [8.848, 3.365, 5.173], [6.687, 5.381, 13.384], [4.233, 8.568, 6.842], [7.958, 8.512, 10.524], [9.401, 3.072, 9.736], [7.244, 10.468, 6.172], [8.555, 5.945, 5.403], [9.135, 7.288, 6.122], [0.835, 1.132, 12.053], [5.531, 2.39, 8.912], [8.223, 7.359, 7.481], [0.26, 7.228, 6.3], [1.817, 6.752, 6.336], [8.934, 8.699, 5.321], [1.246, 1.058, 10.468], [0.769, 1.251, 23.034], [1.998, 6.822, 18.592], [3.364, 3.002, 21.949], [1.911, 10.148, 18.182], [8.612, 6.501, 21.926], [6.616, 6.087, 15.852], [2.247, 4.75, 21.654], [5.855, 9.912, 18.744], [7.492, 4.752, 21.641], [0.486, 5.732, 16.147], [4.734, 3.006, 23.422], [7.176, 9.996, 23.459], [6.028, 1.25, 23.045], [10.284, 10.27, 17.553], [3.364, 6.503, 21.946], [5.457, 4.368, 19.514], [8.61, 10.001, 21.925], [1.921, 2.999, 23.47], [8.796, 10.027, 19.806], [5.341, 4.561, 17.557], [3.642, 1.62, 14.209], [6.029, 4.751, 23.042], [9.979, 3.001, 23.401], [0.773, 4.749, 23.036], [9.121, 6.126, 15.754], [2.62, 2.835, 16.294], [2.054, 10.426, 16.119], [4.774, 1.258, 21.464], [4.774, 8.252, 21.462], [7.178, 6.502, 23.457], [1.919, 6.502, 23.463], [6.187, 6.35, 19.445], [7.493, 8.251, 21.638], [10.021, 1.255, 21.444], [7.972, 4.656, 17.932], [9.051, 3.072, 19.866], [10.022, 8.255, 21.446], [5.39, 1.635, 16.936], [0.992, 5.018, 14.34], [6.03, 8.249, 23.041], [9.555, 8.271, 19.133], [7.177, 3.002, 23.459], [0.773, 8.252, 23.034], [3.529, 6.626, 19.826], [3.362, 10.004, 21.945], [4.733, 10.004, 23.417], [3.496, 9.968, 19.84], [1.918, 10.002, 23.466], [9.656, 1.279, 19.247], [8.833, 6.493, 19.821], [4.908, 1.085, 19.199], [3.716, 3.204, 19.626], [9.98, 6.502, 23.4], [4.733, 6.503, 23.422], [2.614, 5.592, 17.062], [4.767, 8.258, 19.194], [8.894, 1.992, 17.543], [4.473, 5.791, 16.107], [8.062, 8.024, 17.699], [9.859, 4.813, 19.156], [8.61, 3.002, 21.926], [2.084, 3.275, 18.152], [2.246, 1.254, 21.651], [10.021, 4.75, 21.448], [6.35, 2.611, 19.173], [2.248, 8.255, 21.653], [4.772, 4.756, 21.463], [-0.047, 2.144, 15.302], [9.977, 10.007, 23.399], [7.492, 1.251, 21.648], [4.379, 9.838, 15.613], [7.074, 2.737, 16.952], [9.412, 6.128, 13.081], [8.091, 9.711, 11.586], [4.565, 4.467, 14.665], [7.93, 6.511, 14.31], [2.764, 8.7, 15.159], [3.756, 1.186, 15.935], [1.78, 2.837, 14.072], [3.949, 7.302, 14.952], [2.397, 8.985, 13.335], [5.378, 7.396, 17.405], [0.003, 6.633, 18.012], [0.279, 4.077, 17.355], [1.391, 4.918, 19.356], [1.327, 7.647, 15.785], [6.494, 9.336, 16.173], [7.657, 0.83, 15.889], [3.131, 3.718, 12.014], [9.499, -0.021, 14.122], [9.553, 0.219, 12.31], [7.13, 6.389, 17.715], [1.064, 1.653, 18.908], [9.543, 0.773, 15.972], [3.286, 1.148, 18.032], [1.023, 8.614, 19.224], [7.527, 8.245, 14.396]]}, "run_times": ["melt and quench of 2 cells with the learned potential PET-MAD, 64 runs (169 atoms): 2,121 to 4,996 s each on 4 vCPUs (AMD EPYC, Intel Xeon).", "r²SCAN relaxation, 128 runs (169 atoms): 104 to 1,045 s each on 16 vCPUs (AMD EPYC, Intel Xeon).", "HSE06 single point, 4 runs (169 atoms): 406 to 755 s each on 16 vCPUs (AMD EPYC)."]}